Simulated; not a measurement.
{"material": "amorphous SiO₂/largely crystalline HfO₂ with an oxide layer of 75% Ti and 25% Y", "family": "dipole layers between amorphous silica and largely crystalline hafnia", "design": {"dopant": "Ti", "codopant": "Y", "share": 25}, "added_cations_1e14_per_cm2": {"Ti": 5.44, "Y": 1.81}, "method": "Learned potentials made this structure. NEP89 quenched the two films, and PET-MAD relaxed them, and then, with every mass set to 25 u, melted the middle of the stack at 5000 K, held it at 3200 K for 4.5 ps, cooled it to 1400 K in 9 ps and then to 100 K, and relaxed it. r²SCAN at 500 eV (PAW, Γ point, dipole correction) then relaxed it for up to 12 steps, towards 0.12 eV/Å. Atoms tagged 0 stayed where the potentials put them, and those tagged 2 moved as one body. The undoped stacks' and crystalline oxides' values were calculated beforehand in the DFT code, with the same PAW files. A threshold shift is the vacuum step of a blank, which is the same stack with a layer of HfO₂, less this stack's.", "check_against_measurements": "This method missed its check: for six elements, differences between mean shifts were 0.32 V off, where 0.25 was allowed and predicting no change gives 0.44. That supports a large change's direction, and not its size. The other quantities are unchecked. Measured with Ti alone, in other stacks: about +0.25 V for 1 nm of its oxide (Maeng et al., Applied Physics Letters 96, 082905, 2010). Measured with Y alone, in other stacks: −0.14 V for 0.1 nm of its oxide, and −0.22 V for 0.7 nm (Zheng et al., IEEE Transactions on Electron Devices, 2022).", "limits": "There is no silicon channel, gate metal or fixed charge, and the layer was put at the interface by hand. The potentials have no explicit long-range electrostatics. PET-MAD's energies favour large dipoles more than r²SCAN's do, so it probably exaggerates differences between layers. The slab's free faces can set its gap. The melt's height is fixed by an assumed volume for each oxide, which the added thickness mostly repeats.", "note": "This is one small glass. Its step scatters from glass to glass by 0.6 to 1.2 V, depending on the layer, so only the mean of many is a prediction. A state's shares are as the DFT code divides it among the atoms, and another division would give other shares.", "zero_of_the_shifts": "The blank only adds HfO₂ to HfO₂, which should shift nothing, yet its vacuum step lies 0.26 ± 0.05 V from that of the stack with no layer, for an unknown cause. So the zero of these shifts is unsure by about that much, and those from the blank were mostly more negative than the measured ones. This layer's mean shift is negative from the blank and positive from the stack with no layer, so the calculation doesn't show which way it moves a threshold.", "threshold_shift_of_all_cells_V": {"mean": -0.105, "standard_error": 0.063, "cells": 127, "mean_from_the_stack_with_no_layer": 0.158}, "r2SCAN": {"vacuum_step_hafnia_less_silica_eV": -2.487, "slab_gap_eV": 2.454, "highest_filled_state_shares": {"Si": 0.03, "O": 0.95, "Hf": 0.0, "Ti": 0.0, "Y": 0.01}, "lowest_empty_state_shares": {"Si": 0.0, "O": 0.21, "Hf": 0.03, "Ti": 0.76, "Y": 0.0}, "threshold_shift_V": 1.114, "largest_force_left_eV_per_angstrom": 0.05, "dopants": {"Ti": {"effective_coordination_number": 4.3, "oxygen_bond_angstrom": 1.886, "share_of_its_oxygens_on_Si": 0.25, "share_of_its_oxygens_on_Hf": 0.71}, "Y": {"effective_coordination_number": 4.35, "oxygen_bond_angstrom": 2.219, "share_of_its_oxygens_on_Si": 0.75, "share_of_its_oxygens_on_Hf": 0.33}}, "Si_O_Si_bridges": 41, "oxygens_on_one_Si": 14, "O_O_bonds": 0}, "structure_from_the_learned_potentials": {"cell_angstrom": [10.5, 10.5, 29.0], "elements": "Si Si Si O Si O Si O O O O Si Si Si Si O O Si O Si Si O O Si O Si O O Si O O Si O Si O Si Si O Si Si Si O O O O O O O O Si O O O O Si O O O O O O O O O O O O O O O O O O Hf Hf O O O O O O O O O Hf O O O O O O O O Hf O O O Hf O Hf O O Hf O Hf Hf Hf O O O Hf O O Hf Hf O O Hf O O Hf Hf O O O Hf Hf O O Hf Hf O Hf O O O O Hf Hf O O Hf O O O O Ti O Ti O O O Ti O O O Ti Y O O O O O Ti Ti O Y", "tags": "10111100011101110101110110100110100001000111000001010100100100000101011121111211211122212221211122121122112222222211222211212111121121211212122111111111111111111111111", "positions_angstrom": [[1.78, 5.039, 15.374], [4.583, 10.281, 6.189], [3.033, 5.71, 11.236], [4.959, 10.121, 11.613], [7.267, 8.441, 14.95], [8.372, 3.949, 10.126], [7.96, 3.932, 8.575], [3.571, 0.845, 5.431], [2.392, 4.998, 7.693], [0.766, 10.47, 14.18], [5.913, 6.883, 9.729], [8.691, 5.058, 11.246], [2.43, 1.911, 5.948], [3.565, 0.505, 11.338], [4.791, 3.114, 10.666], [3.046, 0.463, 9.815], [4.439, 0.126, 7.792], [0.863, 0.695, 12.723], [9.932, 1.533, 7.447], [0.821, 3.927, 12.565], [9.228, 9.923, 10.786], [3.075, 6.912, 12.29], [4.771, 2.489, 8.97], [5.824, 10.358, 13.015], [4.276, 4.638, 11.043], [3.667, 1.329, 8.594], [3.067, 6.432, 9.793], [2.744, 3.464, 5.52], [8.448, 7.494, 6.746], [7.416, 5.492, 12.132], [6.993, 0.936, 13.154], [3.612, 7.319, 6.476], [4.623, 3.685, 14.104], [7.721, 10.218, 6.008], [0.664, 5.128, 5.827], [2.115, 6.365, 8.525], [6.062, 6.389, 8.215], [0.338, 8.791, 16.413], [2.249, 4.91, 6.068], [8.604, 1.15, 8.301], [9.87, 1.815, 5.844], [2.301, 10.461, 12.24], [10.272, 8.781, 10.207], [8.956, 6.512, 10.487], [9.361, 3.34, 5.506], [0.924, 1.578, 5.379], [7.606, 2.42, 8.116], [9.434, 7.773, 8.024], [8.337, 8.736, 5.706], [9.939, 7.374, 9.489], [4.711, 6.505, 7.354], [3.838, 2.082, 11.522], [7.852, 10.403, 7.62], [7.887, 9.187, 11.222], [9.651, 4.77, 6.25], [9.295, 4.494, 7.822], [0.659, 6.384, 9.202], [6.132, 10.405, 5.662], [3.072, 6.178, 5.42], [5.458, 5.215, 16.329], [4.128, 8.732, 5.89], [7.008, 7.414, 7.44], [8.808, 6.131, 5.916], [6.715, 4.896, 8.204], [2.352, 7.602, 7.486], [10.09, 0.131, 11.96], [8.712, 0.802, 5.264], [4.622, 0.245, 13.987], [2.51, 1.845, 7.575], [8.994, 0.687, 9.777], [2.605, 4.072, 16.348], [0.955, 2.294, 12.549], [8.645, 1.69, 23.662], [4.639, 6.804, 15.369], [4.42, 3.167, 15.997], [4.667, 5.229, 20.03], [8.596, 9.246, 15.363], [8.615, 3.441, 21.708], [7.37, 5.121, 19.954], [1.149, 4.338, 14.085], [0.96, 8.676, 23.736], [4.927, 3.487, 18.042], [0.745, 1.196, 16.524], [6.905, 6.85, 18.357], [4.769, 5.178, 22.192], [8.648, 8.682, 23.672], [8.612, 10.429, 21.716], [4.503, 10.178, 17.789], [5.889, 3.431, 21.896], [3.399, 1.682, 23.674], [8.618, 6.94, 21.707], [2.415, 1.95, 19.0], [0.645, 6.934, 21.907], [8.289, 0.119, 19.678], [5.437, 6.255, 13.652], [9.863, 1.664, 20.118], [3.4, 8.673, 23.662], [7.359, 6.931, 23.288], [10.273, 3.422, 18.278], [10.025, 5.186, 22.193], [9.543, 10.485, 18.078], [2.728, 6.308, 15.003], [7.353, 3.436, 23.288], [3.366, 6.912, 21.714], [3.472, 0.097, 19.496], [0.212, 8.702, 18.434], [10.025, 8.681, 22.205], [3.359, 10.435, 21.717], [3.36, 3.422, 21.708], [3.398, 5.169, 23.668], [10.026, 1.684, 22.2], [0.958, 1.684, 23.73], [0.956, 5.184, 23.726], [7.356, 10.433, 23.296], [5.638, 8.488, 18.169], [1.568, 10.087, 19.03], [0.637, 3.434, 21.91], [2.11, 10.429, 23.306], [6.21, 8.679, 23.72], [0.638, 10.431, 21.922], [0.502, 5.338, 18.339], [3.691, 3.401, 19.578], [6.204, 5.182, 23.718], [4.242, 7.037, 17.802], [8.646, 5.19, 23.659], [3.32, 6.715, 19.536], [0.569, 1.515, 18.423], [4.609, 1.628, 20.146], [2.242, 4.857, 19.251], [2.108, 6.926, 23.299], [8.514, 3.412, 19.512], [9.544, 8.615, 20.076], [4.768, 1.683, 22.198], [7.371, 1.82, 19.445], [6.206, 1.689, 23.721], [8.921, 1.413, 15.272], [4.277, 8.63, 19.94], [4.776, 8.677, 22.196], [9.759, 7.267, 15.556], [5.884, 10.432, 21.912], [5.909, 1.579, 15.842], [2.109, 3.43, 23.297], [5.891, 6.928, 21.897], [9.823, 5.332, 20.02], [6.134, 3.195, 11.553], [7.864, 6.945, 14.912], [10.138, 0.115, 15.676], [7.28, 3.655, 14.176], [4.333, 0.023, 15.784], [7.628, 4.062, 17.73], [6.477, 8.904, 13.551], [1.794, 4.674, 11.524], [6.0, 4.383, 13.091], [3.61, 8.748, 15.296], [0.223, 7.374, 13.953], [0.498, 5.638, 16.264], [6.216, 5.001, 18.074], [2.122, 8.265, 13.686], [9.835, 4.434, 12.189], [6.936, 9.258, 19.392], [3.334, 1.411, 16.027], [6.061, 8.502, 16.084], [1.508, 7.205, 18.838], [8.335, 6.665, 19.655], [7.308, 1.928, 14.677], [9.52, 6.895, 18.024], [6.634, 7.471, 11.571]]}, "structure_after_r2SCAN": {"cell_angstrom": [10.5, 10.5, 29.0], "elements": "Si Si Si O Si O Si O O O O Si Si Si Si O O Si O Si Si O O Si O Si O O Si O O Si O Si O Si Si O Si Si Si O O O O O O O O Si O O O O Si O O O O O O O O O O O O O O O O O O Hf Hf O O O O O O O O O Hf O O O O O O O O Hf O O O Hf O Hf O O Hf O Hf Hf Hf O O O Hf O O Hf Hf O O Hf O O Hf Hf O O O Hf Hf O O Hf Hf O Hf O O O O Hf Hf O O Hf O O O O Ti O Ti O O O Ti O O O Ti Y O O O O O Ti Ti O Y", "tags": "10111100011101110101110110100110100001000111000001010100100100000101011121111211211122212221211122121122112222222211222211212111121121211212122111111111111111111111111", "positions_angstrom": [[1.903, 5.032, 15.285], [4.583, 10.281, 6.189], [3.113, 5.692, 11.201], [5.023, 10.137, 11.528], [7.385, 8.428, 14.847], [8.416, 3.936, 10.114], [7.96, 3.932, 8.575], [3.571, 0.845, 5.431], [2.392, 4.998, 7.693], [0.836, 10.439, 14.134], [5.924, 6.867, 9.735], [8.767, 5.039, 11.217], [2.43, 1.911, 5.948], [3.614, 0.505, 11.311], [4.832, 3.093, 10.632], [3.038, 0.473, 9.812], [4.439, 0.126, 7.792], [0.916, 0.674, 12.683], [9.932, 1.533, 7.447], [0.919, 3.902, 12.498], [9.242, 9.945, 10.774], [3.121, 6.901, 12.247], [4.771, 2.489, 8.97], [5.925, 10.348, 12.904], [4.389, 4.637, 11.065], [3.667, 1.329, 8.594], [3.121, 6.386, 9.755], [2.744, 3.464, 5.52], [8.448, 7.494, 6.746], [7.486, 5.436, 12.104], [7.096, 0.924, 13.07], [3.612, 7.319, 6.476], [4.644, 3.694, 14.008], [7.721, 10.218, 6.008], [0.664, 5.128, 5.827], [2.115, 6.365, 8.525], [6.062, 6.389, 8.215], [0.483, 8.757, 16.29], [2.249, 4.91, 6.068], [8.604, 1.15, 8.301], [9.87, 1.815, 5.844], [2.36, 10.442, 12.216], [10.276, 8.8, 10.196], [8.97, 6.522, 10.485], [9.361, 3.34, 5.506], [0.924, 1.578, 5.379], [7.606, 2.42, 8.116], [9.434, 7.773, 8.024], [8.337, 8.736, 5.706], [9.953, 7.392, 9.483], [4.711, 6.505, 7.354], [3.881, 2.08, 11.513], [7.852, 10.403, 7.62], [7.892, 9.226, 11.211], [9.651, 4.77, 6.25], [9.295, 4.494, 7.822], [0.682, 6.404, 9.242], [6.132, 10.405, 5.662], [3.072, 6.178, 5.42], [5.604, 5.199, 16.194], [4.128, 8.732, 5.89], [7.008, 7.414, 7.44], [8.808, 6.131, 5.916], [6.715, 4.896, 8.204], [2.352, 7.602, 7.486], [10.121, 0.124, 11.951], [8.712, 0.802, 5.264], [4.726, 0.248, 13.885], [2.51, 1.845, 7.575], [9.0, 0.711, 9.782], [2.72, 4.072, 16.282], [1.01, 2.269, 12.501], [8.804, 1.673, 23.53], [4.757, 6.799, 15.254], [4.518, 3.142, 15.875], [4.828, 5.209, 19.915], [8.695, 9.23, 15.316], [8.774, 3.424, 21.576], [7.544, 5.083, 19.808], [1.282, 4.317, 14.008], [1.119, 8.659, 23.603], [5.091, 3.475, 17.908], [0.865, 1.251, 16.394], [7.052, 6.81, 18.224], [4.928, 5.161, 22.06], [8.807, 8.666, 23.539], [8.771, 10.412, 21.584], [4.668, 10.157, 17.673], [6.048, 3.415, 21.763], [3.558, 1.666, 23.542], [8.777, 6.923, 21.574], [2.612, 1.931, 18.833], [0.804, 6.918, 21.774], [8.478, 0.083, 19.534], [5.515, 6.252, 13.535], [10.035, 1.63, 19.987], [3.56, 8.656, 23.53], [7.518, 6.914, 23.156], [10.445, 3.406, 18.174], [10.184, 5.17, 22.061], [9.719, 10.463, 17.913], [2.843, 6.308, 14.938], [7.512, 3.419, 23.156], [3.525, 6.895, 21.582], [3.639, 0.086, 19.363], [0.4, 8.68, 18.301], [10.184, 8.664, 22.073], [3.518, 10.418, 21.585], [3.519, 3.406, 21.576], [3.558, 5.152, 23.536], [10.184, 1.667, 22.068], [1.117, 1.667, 23.598], [1.114, 5.167, 23.594], [7.515, 10.416, 23.164], [5.79, 8.466, 18.057], [1.739, 10.08, 18.89], [0.796, 3.417, 21.777], [2.269, 10.413, 23.173], [6.368, 8.662, 23.588], [0.797, 10.414, 21.79], [0.678, 5.31, 18.227], [3.865, 3.385, 19.447], [6.363, 5.166, 23.585], [4.401, 7.008, 17.691], [8.804, 5.174, 23.527], [3.48, 6.689, 19.412], [0.754, 1.504, 18.291], [4.774, 1.614, 20.019], [2.408, 4.837, 19.143], [2.267, 6.909, 23.167], [8.678, 3.382, 19.369], [9.745, 8.633, 19.952], [4.927, 1.666, 22.066], [7.552, 1.784, 19.31], [6.365, 1.672, 23.589], [9.014, 1.401, 15.212], [4.457, 8.61, 19.824], [4.936, 8.66, 22.063], [9.875, 7.249, 15.44], [6.043, 10.416, 21.779], [6.002, 1.558, 15.746], [2.268, 3.413, 23.165], [6.05, 6.911, 21.765], [9.99, 5.316, 19.897], [6.199, 3.136, 11.489], [7.994, 6.943, 14.743], [10.224, 0.118, 15.638], [7.311, 3.62, 14.091], [4.439, 0.019, 15.679], [7.804, 4.016, 17.571], [6.559, 8.902, 13.484], [1.901, 4.616, 11.449], [6.044, 4.357, 12.978], [3.743, 8.745, 15.211], [0.329, 7.346, 13.845], [0.618, 5.636, 16.163], [6.385, 4.963, 17.897], [2.215, 8.284, 13.621], [9.939, 4.444, 12.141], [7.137, 9.206, 19.255], [3.427, 1.398, 15.913], [6.197, 8.44, 15.992], [1.673, 7.18, 18.715], [8.493, 6.645, 19.507], [7.401, 1.908, 14.591], [9.662, 6.88, 17.926], [6.736, 7.427, 11.535]]}, "run_times": ["melt and quench of 2 cells with the learned potential PET-MAD, 64 runs (167 atoms): 3,027 to 7,310 s each on 4 vCPUs (AMD EPYC, Intel Xeon).", "r²SCAN relaxation, 128 runs (167 atoms): 113 to 884 s each on 16 vCPUs (AMD EPYC, Intel Xeon).", "HSE06 single point, 4 runs (167 atoms): 478 to 940 s each on 16 vCPUs (AMD EPYC, Intel Xeon)."]}